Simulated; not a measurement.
{"formula": "Hf3InB", "space_group": "Pm-3m", "property": "surface energy and work function", "of": {"face": "(1 1 0)", "termination": "half a plane of Hf, with HfInB at 1.62 Å beneath it as cut"}, "method": {"name": "r²SCAN on a slab", "program": "dft", "known_error": "In our r²SCAN tests, work functions were 0.2 eV too low on average and up to 0.7 (37 faces of 16 crystals), and five elements' mean surface energies within 21% of measurement; compounds' are untested."}, "notes": ["The surface stress is rough: in our test on one face of a metal, it went from 0.8 to 1.9 N/m with the mesh and the thickness.", "The cut leaves half of one plane on each side, and a face that ends in a whole plane can have very different values.", "The cut breaks 26.9 Hf–Hf (3.24 Å), 20.2 Hf–In (3.24 Å) and 6.7 Hf–B (2.29 Å) bonds per nm², for the two new faces together.", "The slab is bare and stoichiometric. A learned potential (PET-OMat) chose its cut and starting positions, from which r²SCAN relaxed it. A reconstruction may have been missed, and no other thickness was tried.", "The values leave out spin–orbit coupling."], "structure": {"cell": {"a": 4.585}, "sites": [["Hf", "3c", 0, 0.5, 0.5], ["In", "1a", 0, 0, 0], ["B", "1b", 0.5, 0.5, 0.5]], "relaxed_in": "r²SCAN", "starting_structure": "a calculated one from the Alexandria database", "slab": {"atoms": 25, "thickness_A": 16.2, "surface_cell": {"a": 4.58, "b": 6.48, "gamma": 90.0}}}, "values": {"surface_energy_J_per_m2": 2.34, "work_function_eV": 2.8, "tensile_surface_stress_averaged_over_directions_N_per_m": 1.6, "outer_atoms_move_out_from_slab_middle_A": {"Hf": -0.39}}, "ground_state": {"method": "r²SCAN", "program": "dft", "energy_above_hull_meV_per_atom": 18, "magnetic_order": "none"}, "notes_on_the_results": {"notes": ["Another cut of this face gives 2.44 J/m², as the mean of its two sides."]}, "run_times": {"this_property": ["The learned potential PET-OMat, first guess at the structure, which DFT may not use (5 atoms): 8 s on 4 vCPUs (Intel Xeon).", "The learned potential PET-OMat, screening and relaxations of candidate slabs, 3 runs (at most 112 atoms): from 25 s (1 face) to 1.9 min (7 faces) on 16 vCPUs (AMD EPYC), summing to 3.2 min.", "r²SCAN relaxation in a fixed cell, 5 runs (cell with vacuum): from 17 s (15 atoms, 64 k-points, 5 steps) to 3.6 min (60 atoms, 24 k-points, 9 steps) on 16 vCPUs, summing to 6.8 min.", "r²SCAN single point, 4 runs: from 19 s (5 atoms, 2,160 k-points) to 1.8 min (15 atoms, 144 k-points, cell with vacuum) on 4 vCPUs (Intel Xeon), summing to 4.5 min.", "r²SCAN single point, 5 runs: from 34 s (30 atoms, 81 k-points, cell with vacuum) to 2.0 min (60 atoms, 45 k-points, cell with vacuum) on 16 vCPUs, summing to 5.2 min.", "Together these used 4.4 vCPU-hours.", "These runs were for 5 cuts of its faces together."]}}